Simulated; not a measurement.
{"formula": "ZrMn2Si2", "space_group": "I4/mmm", "property": "magnetic ground state among collinear orders", "method": {"name": "r²SCAN", "program": "dft", "known_error": "On metals of V to Ni other than oxides and halides in our tests, it told rightly whether a magnet has a net moment or is an antiferromagnet in 82 of 96, made strong magnets' net moments 14% too large on average, and gave moments to 13 of 22 that have no magnetic order. Its competing phases and elements may have used one too. Put on one zero, their energies agreed within 0.13 meV per atom in nine of ten, but about one magnetic run in fifty ended in another state."}, "notes": ["The moments are spins alone, and a site's is that within a sphere whose radius is about 0.4 of its atom's shortest bond.", "Moments that are too large can reverse the polarisation's sign, as they do in iron.", "In our tests r²SCAN made most magnetic metals' net moments too large, a few by over half. A weak moment can be several times too large, and even a large one may not be real."], "caution": "Some of these results are doubtful; see the notes after them.", "structure": {"cell": {"a": 3.725, "c": 10.435}, "sites": [["Zr", "2a", 0, 0, 0], ["Mn", "4d", 0, 0.5, 0.25], ["Si", "4e", 0, 0, 0.3883]], "relaxed_in": "r²SCAN", "starting_structure": "a calculated one from the Open Quantum Materials Database"}, "values": {"magnetic_order": "ferromagnetic", "kind_of_order_is_decided_in_this_method": true, "net_moment_μB_per_formula_unit": 4.45, "magnetisation_T": 0.72, "site_moments_μB": {"Zr": -0.13, "Mn": 2.33, "Si": -0.06}, "spin_polarisation_at_fermi_level_percent": -14, "list_of_orders": [{"order": "parallel spins", "energy_meV_per_magnetic_atom": 0}, {"order": "spins opposed in none of the Mn–Mn pairs at 2.63 Å and half at 5.22 Å", "energy_meV_per_magnetic_atom": 8.8}, {"order": "spins opposed in none of the Mn–Mn pairs at 2.63 Å and all at 5.22 Å", "energy_meV_per_magnetic_atom": 19.9}, {"order": "spins opposed in half of the Mn–Mn pairs at 2.63 Å and half at 5.22 Å", "energy_meV_per_magnetic_atom": 94}, {"order": "spins opposed in all of the Mn–Mn pairs at 2.63 Å and none at 5.22 Å", "energy_meV_per_magnetic_atom": 228}]}, "ground_state": {"method": "r²SCAN", "program": "dft", "energy_above_hull_meV_per_atom": 0}, "notes_on_the_results": {"notes": ["By their coarse meshes of k-points, the list's energies can be several meV off.", "The polarisation is averaged over about 0.1 eV, and is negative since it favours the minority spin.", "This is the lowest state found from 16 collinear starts. The list's distances and energies, per Mn, are from rougher runs with fewer k-points, on the structure relaxed from parallel spins. With the two compared states relaxed and with the full k-points, the best other state of short period (spins opposed in none of the pairs at 2.63 Å and all at 5.22 Å) lies 20 meV per Mn higher. An order that turns over less often, as with two layers up and two down, or unevenly, as with one spin in four, lies closer to parallel spins, at +9.1 meV per Mn with the full k-points, but isn't counted as the best other state. The list leaves out further states, from +96 up."]}}